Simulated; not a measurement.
{"formula": "AgOCN", "space_group": "P2_1/m", "property": "surface energy and band edges", "of": {"face": "(1 0 0)", "termination": "O, with C at 0.40 Å beneath it as cut"}, "method": {"name": "r²SCAN+rVV10 on a slab, with HSE06 for the band edges that are marked so", "program": "dft", "known_error": "In our tests on ten faces, ionisation energies were on average 0.4 eV off in HSE06 and 0.8 in r²SCAN, and up to 1.1 and 1.7 too low (MgO), and seven faces' affinities 0.3 and 0.4 eV off on average, and up to 0.9 and 1.2; the surface energy is untested."}, "notes": ["Layers, chains or molecules can stay where the learned potential left them, with forces under the limit, so the outer atoms' moves are unsure.", "The cut breaks no bond between nearest neighbours.", "The slab is bare and stoichiometric. A learned potential (PET-OMat) chose its cut and starting positions, from which r²SCAN+rVV10 relaxed it, with its middle held. A reconstruction may have been missed.", "The remaining notes are on the crystal's structure and ground state.", "r²SCAN+rVV10 puts Cu's and Ag's filled d levels too high, so such a compound's gap is typically 0.6 to 1.1 eV too narrow, and can close."], "caution": "The crystal's structure or ground state is in some doubt; see the notes after the results.", "structure": {"cell": {"a": 3.275, "b": 6.113, "c": 5.605, "beta": 86.41}, "sites": [["Ag", "2a", 0, 0, 0], ["C", "2e", 0.3186, 0.25, 0.4239], ["O", "2e", 0.4402, 0.25, 0.6191], ["N", "2e", 0.2045, 0.25, 0.2248]], "relaxed_in": "r²SCAN+rVV10", "starting_structure": "a measured one from the Crystallography Open Database", "slab": {"atoms": 48, "thickness_A": 19.6, "surface_cell": {"a": 5.61, "b": 6.11, "gamma": 90.0}}}, "values": {"surface_energy_J_per_m2": 0.25, "ionisation_energy_eV": 6.33, "electron_affinity_eV": 3.02, "ionisation_energy_hse06_eV": 6.96, "electron_affinity_hse06_eV": 2.51, "gap_at_face_eV": 3.31, "tensile_surface_stress_averaged_over_directions_N_per_m": 0.1, "outer_atoms_move_out_from_slab_middle_A": {"O": -0.04}}, "ground_state": {"method": "r²SCAN+rVV10", "program": "dft", "energy_above_hull_meV_per_atom": 241, "magnetic_order": "none"}, "notes_on_the_results": {"notes": ["The remaining notes are on the crystal's structure and ground state.", "Its volume ends 6% smaller than in the measured structure from which it began. The calculation leaves out thermal and zero-point expansion.", "Learned potentials relaxed some other structures of this formula and put them higher, and DFT didn't calculate them, so one may still be lower."]}, "run_times": {"this_property": ["The learned potential PET-OMat, first guess at the structure, which DFT may not use (8 atoms): 12 s on 4 vCPUs (Intel Xeon).", "The learned potential PET-OMat, screening and relaxations of candidate slabs, 3 runs (at most 128 atoms): from 77 s (1 face) to 9.3 min (13 faces) on 16 vCPUs, summing to 13 min.", "r²SCAN+rVV10 relaxation in a fixed cell, 6 runs (cell with vacuum): from 10 s (32 atoms, 15 k-points, 2 steps) to 32 s (48 atoms, 9 k-points, 7 steps) on 16 vCPUs, summing to 2.0 min.", "r²SCAN+rVV10 single point, 6 runs (cell with vacuum): from 11 s (32 atoms, 16 k-points) to 22 s (48 atoms, 16 k-points) on 16 vCPUs, summing to 93 s.", "r²SCAN+rVV10 single point, 6 runs: from 6 s (8 atoms, 144 k-points) to 15 s (32 atoms, 6 k-points, cell with vacuum) on 4 vCPUs, summing to 69 s.", "r²SCAN+rVV10 single point with band energies, 3 runs (cell with vacuum): from 20 s (32 atoms, 28 k-points, bands at 28 k-points) to 34 s (48 atoms, 16 k-points, bands at 22 k-points) on 16 vCPUs (AMD EPYC), summing to 87 s.", "r²SCAN+rVV10 single point with band energies, 2 runs (8 atoms, bands at 1 k-point): 4 s (54 k-points) and 5 s (72 k-points) on 4 vCPUs (AMD EPYC).", "HSE06 single point with band energies (8 atoms, 54 k-points, bands at 1 k-point): 9 s on 16 vCPUs (AMD EPYC).", "HSE06 single point, 3 runs (cell with vacuum): from 91 s (24 atoms, 8 k-points) to 2.6 min (32 atoms, 6 k-points) on 16 vCPUs (AMD EPYC), summing to 5.8 min.", "Together these used 6.4 vCPU-hours.", "These runs were for 3 cuts of its faces together."]}}